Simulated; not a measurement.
{"material": "InAs/Hg₀.₄₃₇₅Zn₀.₁₂₅Mg₀.₄₃₇₅Se on InAs(110)", "family": "junctions between semiconductors of different families", "design": {"substrate": "InAs", "face": "110", "first": "InAs", "second": "Hg0.4375Zn0.125Mg0.4375Se"}, "junction": "InAs/Hg₀.₄₃₇₅Zn₀.₁₂₅Mg₀.₄₃₇₅Se on InAs(110)", "substrate": "InAs", "face": "110", "method": "VASP. Each layer is strained to the substrate's lattice and relaxed in r²SCAN+rVV10. Its band edges are HSE06's, plus the shift that spin–orbit coupling gives the valence edge in r²SCAN. A superlattice of the two, relaxed in r²SCAN, lines them up. An alloy's conduction edge is the centre of its lowest unfolded valley. Its valence edge comes from the centre of its cell's three top levels, split again by the standard three-band formula, with its parents' calculated splitting under this strain and the cell's own strength of spin–orbit coupling.", "check_against_measurements": {"summary": "Against 14 measured junctions between families, the barrier for holes missed by 0.38 eV on average and by up to 0.75. Ten have germanium or its tin alloy as one side, six of them from one laboratory, and all ten steps came out too large in size. Only two join a III–V to a II–VI, and both came out about 0.2 eV too small. The other two, with silicon and copper chloride, came out 0.6 eV too small, and silicon-rich layers were left out of these rules after that was seen. Ten were measured on (001), where the offset depends on the interface's make-up, and all were calculated on (110). Barriers for electrons missed by 0.34 on average, their changes were no better than predicting none, and the gaps weren't scored.", "properties": {"barrier for holes": {"bar": "missed, with values 0.38 eV off on average against a bar of 0.34, though its error in a change is 0.17 where predicting no change has 0.49", "least_change_taken_as_resolved": "0.65 eV"}}, "failed": {"barrier for electrons": "an error in a change of 0.34 eV, against a bar of 0.17 and 0.33 for predicting no change"}}, "limits": "The atoms are at rest and the interfaces abrupt. Each layer is taken as coherent and uniform, whether or not it could be grown so. This method's gaps are mostly too small, by up to about 0.3 eV in cubic III–V compounds, 0.5 in cubic II–VI ones and 0.9 in ZnO, so it can close a narrow gap that is really open. Real interfaces between families mix and dope each other, which is left out. Against the centre of the top levels in cells of 256 atoms, in r²SCAN without spin–orbit coupling, an alloy's valence edge was mostly within 0.04 eV, but up to 0.12 too low in alloys of very unlike anions, whose highest, partly localised level lay up to 0.18 above it. The small cell also mixes the valleys, so the conduction edge can lie 0.3 eV above the cell's lowest level, and is then uncertain by about 0.1.", "definition": "A barrier is the step in energy that a carrier meets in passing from the first layer into the second, as the mean of the superlattice's two interfaces. For electrons it is the second layer's conduction edge less the first's, and for holes the first layer's valence edge less the second's.", "barriers_eV": {"HSE06": {"electrons": 0.33, "holes": 0.657}, "HSE06 with spin–orbit coupling": {"electrons": 0.33, "holes": 0.705}}, "alignment_as_calculated": "of type I, with both carriers in the first layer, though its smaller barrier is near enough to zero for the method's error to change the type", "first_layer": {"material": "InAs", "cell": "four atoms", "unstrained_a_by_Vegards_law_A": 6.086, "mean_strain_in_plane_percent": 0.0, "strain_along_growth_axis_percent": -0.0, "mean_tensile_stress_in_plane_GPa": -0.0, "mean_bond_lengths_A": {"In–As": 2.635}, "band_gap_eV": {"HSE06": 0.407, "HSE06 with spin–orbit coupling": 0.3}, "HSE06_valleys_above_conduction_edge_eV": {"Γ": [-0.0], "L": [1.19, 1.19, 1.19, 1.19], "X": [1.74, 1.74, 1.74], "Δ": [1.8, 1.8, 1.8]}, "r2SCAN_splitting_of_top_two_valence_bands_eV": 0.0, "structure_before_relaxing": {"cell_A": [[4.303, 0.0, 0.0], [0.0, 6.086, 0.0], [0.0, 0.0, 4.303]], "symbols": ["In", "As", "In", "As"], "positions_A": [[0.0, 0.0, 1.076], [0.0, 1.522, 3.228], [2.152, 3.043, 3.228], [2.152, 4.564, 1.076]]}, "structure_after_relaxing": {"cell_A": [[4.303, 0.0, 0.0], [0.0, 6.086, 0.0], [0.0, 0.0, 4.303]], "symbols": ["In", "As", "In", "As"], "positions_A": [[0.0, 0.0, 1.076], [0.0, 1.522, 3.228], [2.152, 3.043, 3.228], [2.152, 4.564, 1.076]]}}, "second_layer": {"material": "Hg0.4375Zn0.125Mg0.4375Se", "cell": "one special quasirandom structure of 32 atoms", "unstrained_a_by_Vegards_law_A": 5.998, "mean_strain_in_plane_percent": 1.47, "strain_along_growth_axis_percent": -1.66, "mean_tensile_stress_in_plane_GPa": 1.2, "mean_bond_lengths_A": {"Hg–Se": 2.679, "Mg–Se": 2.58, "Zn–Se": 2.486}, "band_gap_eV": {"HSE06": 1.395, "HSE06 with spin–orbit coupling": 1.335}, "HSE06_valleys_above_conduction_edge_eV": {"Γ": [0.0], "L": [1.42, 1.42, 1.59, 1.66], "X": [2.28, 2.29, 2.28], "Δ": [2.37, 2.38, 2.34]}, "splitting_of_top_two_valence_bands_from_its_parents_under_this_strain_eV": 0.097, "small_cells_own_highest_level_above_the_valence_edge_eV": 0.064, "structure_before_relaxing": {"cell_A": [[8.607, 0.0, 0.0], [0.0, 12.172, 0.0], [0.0, 0.0, 8.409]], "symbols": ["Hg", "Se", "Hg", "Se", "Hg", "Se", "Hg", "Se", "Hg", "Se", "Mg", "Se", "Mg", "Se", "Hg", "Se", "Zn", "Se", "Mg", "Se", "Mg", "Se", "Hg", "Se", "Mg", "Se", "Mg", "Se", "Mg", "Se", "Zn", "Se"], "positions_A": [[0.0, 0.0, 1.051], [0.0, 1.522, 3.153], [2.152, 3.043, 3.153], [2.152, 4.564, 1.051], [0.0, 0.0, 5.255], [0.0, 1.522, 7.358], [2.152, 3.043, 7.358], [2.152, 4.564, 5.255], [0.0, 6.086, 1.051], [0.0, 7.608, 3.153], [2.152, 9.129, 3.153], [2.152, 10.65, 1.051], [0.0, 6.086, 5.255], [0.0, 7.608, 7.358], [2.152, 9.129, 7.358], [2.152, 10.65, 5.255], [4.303, 0.0, 1.051], [4.303, 1.522, 3.153], [6.455, 3.043, 3.153], [6.455, 4.564, 1.051], [4.303, 0.0, 5.255], [4.303, 1.522, 7.358], [6.455, 3.043, 7.358], [6.455, 4.564, 5.255], [4.303, 6.086, 1.051], [4.303, 7.608, 3.153], [6.455, 9.129, 3.153], [6.455, 10.65, 1.051], [4.303, 6.086, 5.255], [4.303, 7.608, 7.358], [6.455, 9.129, 7.358], [6.455, 10.65, 5.255]]}, "structure_after_relaxing": {"cell_A": [[8.607, 0.0, 0.0], [0.0, 12.172, 0.0], [0.0, 0.0, 8.342]], "symbols": ["Hg", "Se", "Hg", "Se", "Hg", "Se", "Hg", "Se", "Hg", "Se", "Mg", "Se", "Mg", "Se", "Hg", "Se", "Zn", "Se", "Mg", "Se", "Mg", "Se", "Hg", "Se", "Mg", "Se", "Mg", "Se", "Mg", "Se", "Zn", "Se"], "positions_A": [[-0.04, -0.121, 1.042], [-0.039, 1.579, 3.118], [2.226, 3.002, 3.132], [2.224, 4.681, 1.039], [-0.072, -0.112, 5.187], [0.004, 1.524, 7.288], [2.202, 3.021, 7.292], [2.168, 4.725, 5.219], [-0.029, 6.121, 1.041], [-0.004, 7.731, 3.198], [2.18, 9.098, 3.126], [2.287, 10.711, 1.115], [-0.028, 6.12, 5.214], [-0.141, 7.737, 7.251], [2.183, 9.103, 7.321], [2.2, 10.657, 5.146], [4.328, -0.042, 1.054], [4.397, 1.402, 3.077], [6.431, 3.011, 3.128], [6.387, 4.581, 1.106], [4.303, -0.058, 5.215], [4.305, 1.364, 7.364], [6.413, 3.026, 7.277], [6.449, 4.633, 5.13], [4.354, 6.142, 1.046], [4.307, 7.637, 3.127], [6.426, 9.106, 3.126], [6.313, 10.595, 0.992], [4.344, 6.128, 5.208], [4.446, 7.629, 7.298], [6.407, 9.142, 7.32], [6.352, 10.535, 5.277]]}}, "superlattice_before_relaxing": {"cell_A": [[8.607, 0.0, 0.0], [0.0, 12.172, 0.0], [0.0, 0.0, 33.898]], "symbols": ["In", "As", "In", "As", "In", "As", "In", "As", "In", "As", "In", "As", "In", "As", "In", "As", "In", "As", "In", "As", "In", "As", "In", "As", "In", "As", "In", "As", "In", "As", "In", "As", "In", "As", "In", "As", "In", "As", "In", "As", "In", "As", "In", "As", "In", "As", "In", "As", "In", "As", "In", "As", "In", "As", "In", "As", "In", "As", "In", "As", "In", "As", "In", "As", "Hg", "Se", "Hg", "Se", "Hg", "Se", "Hg", "Se", "Hg", "Se", "Mg", "Se", "Mg", "Se", "Hg", "Se", "Zn", "Se", "Mg", "Se", "Mg", "Se", "Hg", "Se", "Mg", "Se", "Mg", "Se", "Mg", "Se", "Zn", "Se", "Hg", "Se", "Hg", "Se", "Hg", "Se", "Hg", "Se", "Hg", "Se", "Mg", "Se", "Mg", "Se", "Hg", "Se", "Zn", "Se", "Mg", "Se", "Mg", "Se", "Hg", "Se", "Mg", "Se", "Mg", "Se", "Mg", "Se", "Zn", "Se"], "positions_A": [[8.607, 0.0, 1.076], [8.607, 1.522, 3.228], [2.152, 3.043, 3.228], [2.152, 4.564, 1.076], [8.607, 0.0, 5.379], [8.607, 1.522, 7.531], [2.152, 3.043, 7.531], [2.152, 4.564, 5.379], [8.607, 0.0, 9.683], [8.607, 1.522, 11.834], [2.152, 3.043, 11.834], [2.152, 4.564, 9.683], [8.607, 0.0, 13.986], [8.607, 1.522, 16.138], [2.152, 3.043, 16.138], [2.152, 4.564, 13.986], [8.607, 6.086, 1.076], [8.607, 7.608, 3.228], [2.152, 9.129, 3.228], [2.152, 10.65, 1.076], [8.607, 6.086, 5.379], [8.607, 7.608, 7.531], [2.152, 9.129, 7.531], [2.152, 10.65, 5.379], [8.607, 6.086, 9.683], [8.607, 7.608, 11.834], [2.152, 9.129, 11.834], [2.152, 10.65, 9.683], [8.607, 6.086, 13.986], [8.607, 7.608, 16.138], [2.152, 9.129, 16.138], [2.152, 10.65, 13.986], [4.303, 0.0, 1.076], [4.303, 1.522, 3.228], [6.455, 3.043, 3.228], [6.455, 4.564, 1.076], [4.303, 0.0, 5.379], [4.303, 1.522, 7.531], [6.455, 3.043, 7.531], [6.455, 4.564, 5.379], [4.303, 0.0, 9.683], [4.303, 1.522, 11.834], [6.455, 3.043, 11.834], [6.455, 4.564, 9.683], [4.303, 0.0, 13.986], [4.303, 1.522, 16.138], [6.455, 3.043, 16.138], [6.455, 4.564, 13.986], [4.303, 6.086, 1.076], [4.303, 7.608, 3.228], [6.455, 9.129, 3.228], [6.455, 10.65, 1.076], [4.303, 6.086, 5.379], [4.303, 7.608, 7.531], [6.455, 9.129, 7.531], [6.455, 10.65, 5.379], [4.303, 6.086, 9.683], [4.303, 7.608, 11.834], [6.455, 9.129, 11.834], [6.455, 10.65, 9.683], [4.303, 6.086, 13.986], [4.303, 7.608, 16.138], [6.455, 9.129, 16.138], [6.455, 10.65, 13.986], [8.567, 12.051, 18.256], [8.568, 1.579, 20.332], [2.226, 3.002, 20.346], [2.224, 4.681, 18.253], [8.535, 12.06, 22.401], [0.004, 1.524, 24.502], [2.202, 3.021, 24.505], [2.168, 4.725, 22.433], [8.578, 6.121, 18.254], [8.603, 7.731, 20.411], [2.18, 9.098, 20.34], [2.287, 10.711, 18.329], [8.579, 6.12, 22.428], [8.465, 7.737, 24.465], [2.183, 9.103, 24.535], [2.2, 10.657, 22.36], [4.328, 12.13, 18.268], [4.397, 1.402, 20.29], [6.431, 3.011, 20.342], [6.387, 4.581, 18.319], [4.303, 12.114, 22.429], [4.305, 1.364, 24.577], [6.413, 3.026, 24.491], [6.449, 4.633, 22.344], [4.354, 6.142, 18.259], [4.307, 7.637, 20.341], [6.426, 9.106, 20.34], [6.313, 10.595, 18.206], [4.344, 6.128, 22.422], [4.446, 7.629, 24.512], [6.407, 9.142, 24.534], [6.352, 10.535, 22.49], [8.567, 12.051, 26.598], [8.568, 1.579, 28.674], [2.226, 3.002, 28.688], [2.224, 4.681, 26.595], [8.535, 12.06, 30.743], [0.004, 1.524, 32.844], [2.202, 3.021, 32.847], [2.168, 4.725, 30.775], [8.578, 6.121, 26.596], [8.603, 7.731, 28.753], [2.18, 9.098, 28.682], [2.287, 10.711, 26.671], [8.579, 6.12, 30.77], [8.465, 7.737, 32.807], [2.183, 9.103, 32.877], [2.2, 10.657, 30.702], [4.328, 12.13, 26.61], [4.397, 1.402, 28.632], [6.431, 3.011, 28.684], [6.387, 4.581, 26.661], [4.303, 12.114, 30.771], [4.305, 1.364, 32.92], [6.413, 3.026, 32.833], [6.449, 4.633, 30.686], [4.354, 6.142, 26.602], [4.307, 7.637, 28.683], [6.426, 9.106, 28.682], [6.313, 10.595, 26.548], [4.344, 6.128, 30.764], [4.446, 7.629, 32.854], [6.407, 9.142, 32.876], [6.352, 10.535, 30.833]]}, "superlattice_after_relaxing": {"cell_A": [[8.607, 0.0, 0.0], [0.0, 12.172, 0.0], [0.0, 0.0, 33.898]], "symbols": ["In", "As", "In", "As", "In", "As", "In", "As", "In", "As", "In", "As", "In", "As", "In", "As", "In", "As", "In", "As", "In", "As", "In", "As", "In", "As", "In", "As", "In", "As", "In", "As", "In", "As", "In", "As", "In", "As", "In", "As", "In", "As", "In", "As", "In", "As", "In", "As", "In", "As", "In", "As", "In", "As", "In", "As", "In", "As", "In", "As", "In", "As", "In", "As", "Hg", "Se", "Hg", "Se", "Hg", "Se", "Hg", "Se", "Hg", "Se", "Mg", "Se", "Mg", "Se", "Hg", "Se", "Zn", "Se", "Mg", "Se", "Mg", "Se", "Hg", "Se", "Mg", "Se", "Mg", "Se", "Mg", "Se", "Zn", "Se", "Hg", "Se", "Hg", "Se", "Hg", "Se", "Hg", "Se", "Hg", "Se", "Mg", "Se", "Mg", "Se", "Hg", "Se", "Zn", "Se", "Mg", "Se", "Mg", "Se", "Hg", "Se", "Mg", "Se", "Mg", "Se", "Mg", "Se", "Zn", "Se"], "positions_A": [[8.548, -0.009, 1.099], [8.601, 1.583, 3.205], [2.151, 3.109, 3.226], [2.15, 4.7, 1.135], [8.607, 0.086, 5.376], [8.607, 1.602, 7.527], [2.155, 3.117, 7.548], [2.153, 4.622, 5.388], [8.605, 0.072, 9.667], [8.608, 1.6, 11.809], [2.152, 3.126, 11.841], [2.151, 4.646, 9.69], [8.609, 0.069, 13.95], [8.612, 1.63, 16.05], [2.221, 3.038, 16.094], [2.172, 4.639, 14.001], [8.583, 6.173, 1.119], [8.6, 7.709, 3.247], [2.152, 9.215, 3.275], [2.149, 10.739, 1.147], [8.61, 6.152, 5.378], [8.608, 7.685, 7.524], [2.154, 9.206, 7.553], [2.152, 10.74, 5.415], [8.606, 6.167, 9.678], [8.607, 7.666, 11.84], [2.149, 9.195, 11.847], [2.151, 10.725, 9.702], [8.61, 6.149, 14.006], [8.611, 7.77, 16.076], [2.237, 9.172, 16.09], [2.164, 10.737, 13.983], [4.359, -0.015, 1.072], [4.31, 1.581, 3.184], [6.456, 3.107, 3.27], [6.454, 4.65, 1.15], [4.303, 0.089, 5.368], [4.304, 1.592, 7.537], [6.452, 3.116, 7.56], [6.454, 4.636, 5.41], [4.306, 0.071, 9.697], [4.305, 1.605, 11.847], [6.457, 3.125, 11.855], [6.456, 4.644, 9.702], [4.303, 0.103, 14.014], [4.305, 1.448, 16.277], [6.392, 3.031, 16.097], [6.438, 4.642, 14.014], [4.323, 6.166, 1.138], [4.311, 7.713, 3.255], [6.456, 9.246, 3.2], [6.458, 10.581, 0.937], [4.3, 6.154, 5.383], [4.303, 7.681, 7.531], [6.453, 9.205, 7.519], [6.455, 10.739, 5.371], [4.305, 6.163, 9.685], [4.305, 7.683, 11.833], [6.459, 9.199, 11.839], [6.457, 10.718, 9.681], [4.304, 6.2, 14.007], [4.308, 7.586, 16.225], [6.38, 9.17, 16.089], [6.444, 10.74, 13.981], [8.606, 12.213, 18.046], [8.556, 1.476, 20.346], [2.203, 2.887, 20.391], [2.177, 4.56, 18.253], [8.54, 11.951, 22.404], [-0.001, 1.429, 24.501], [2.19, 2.941, 24.509], [2.16, 4.649, 22.43], [8.581, 6.208, 18.093], [8.599, 7.633, 20.412], [2.167, 9.008, 20.297], [2.275, 10.666, 18.293], [8.571, 6.033, 22.425], [8.462, 7.64, 24.46], [2.18, 9.008, 24.499], [2.213, 10.563, 22.319], [4.321, 12.139, 18.244], [4.401, 1.343, 20.323], [6.449, 2.932, 20.346], [6.421, 4.51, 18.3], [4.309, 12.028, 22.433], [4.301, 1.285, 24.563], [6.418, 2.946, 24.484], [6.442, 4.558, 22.329], [4.312, 6.008, 18.3], [4.301, 7.549, 20.341], [6.429, 9.017, 20.352], [6.347, 10.645, 18.315], [4.332, 6.039, 22.423], [4.444, 7.531, 24.514], [6.407, 9.05, 24.53], [6.345, 10.443, 22.493], [8.572, 11.969, 26.616], [8.569, 1.482, 28.7], [2.235, 2.899, 28.701], [2.209, 4.59, 26.603], [8.564, 11.939, 30.758], [0.0, 1.481, 32.834], [2.171, 3.12, 33.023], [2.159, 4.628, 30.761], [8.564, 6.039, 26.61], [8.599, 7.662, 28.755], [2.186, 9.005, 28.652], [2.286, 10.612, 26.643], [8.578, 6.004, 30.723], [8.493, 7.608, 32.793], [2.159, 9.19, 33.014], [2.226, 10.547, 30.681], [4.328, 12.033, 26.579], [4.41, 1.308, 28.595], [6.44, 2.919, 28.669], [6.371, 4.497, 26.655], [4.315, 12.028, 30.725], [4.307, 1.44, 32.758], [6.445, 3.145, 32.98], [6.45, 4.546, 30.651], [4.327, 6.052, 26.607], [4.305, 7.545, 28.685], [6.414, 9.02, 28.664], [6.316, 10.504, 26.539], [4.333, 6.006, 30.744], [4.421, 7.594, 32.813], [6.453, 9.074, 32.891], [6.357, 10.439, 30.817]]}, "run_times": ["r²SCAN+rVV10 relaxation of a strained layer in VASP, 2 runs (4 to 32 atoms): 54 to 4,349 s each on 16 vCPUs (AMD EPYC).", "r²SCAN and HSE06 levels of a strained layer in VASP, 2 runs (4 to 32 atoms): 94 to 2,194 s each on 16 vCPUs (AMD EPYC, Intel Xeon).", "r²SCAN levels of a strained layer, without and with spin–orbit coupling, in VASP, 2 runs (4 to 32 atoms): 46 to 684 s each on 16 vCPUs (AMD EPYC, Intel Xeon).", "r²SCAN relaxation of the superlattice in VASP (128 atoms): 4,618 s on 60 vCPUs (Intel Xeon)."]}